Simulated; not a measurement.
{"formula": "Fe3Rh2", "space_group": "R-3m", "property": "magnetocrystalline anisotropy and orbital moments", "method": {"name": "r²SCAN with spin–orbit coupling, in the projected form, by second variation, summed by tetrahedra", "program": "dft", "known_error": "On 20 ferromagnetic metals in our tests, given their measured structures and orders, it had the measured easy direction for 16 and the anisotropy constant within a factor of two for 10, but another order can reverse its sign. r²SCAN has no unique form for spins that can tilt. On 60 random magnets with small cells, in the DFT code but with smearing, older PAW data and coarser k-meshes, the spin–orbit part in its multicollinear form, which we trust less, differed from the projected form's by a median of 21%, and had the other sign for 6. In the projected form, second variation came within 10% of self-consistent runs for 56 of the 58 of those that had both."}, "notes": ["These values belong to the calculated collinear order, which may well not be the real one, and another order would have others.", "The anisotropy field is 2K/M, the magnetic hardness is √(K/μ₀M²), and the bound on the energy product is for a coercivity as large as that field.", "The anisotropy is for 0 K, and includes the dipolar energy. We haven't tested the orbital moments against measurements.", "An element's sites are numbered as they come in the structure.", "The remaining notes are on the crystal's structure and ground state.", "r²SCAN puts the magnetic metals Cr, Fe and Co too low in energy beside many of their compounds, so one that has been made can seem unstable, most of all where that element is among its competing phases.", "r²SCAN can give a metal moments that are too large, or that the real one lacks, and can choose the wrong order."], "caution": "The crystal's structure or ground state is in some doubt; see the notes after the results.", "structure": {"cell": {"a": 4.178, "c": 12.983}, "sites": [["Fe", "3a", 0, 0, 0], ["Fe", "6c", 0, 0, 0.1971], ["Rh", "6c", 0, 0, 0.3971]], "relaxed_in": "r²SCAN", "starting_structure": "a calculated one from the Alexandria database"}, "values": {"anisotropy_constant_MJ_per_m3": 0.6, "anisotropy_energy_meV_per_magnetic_atom": 0.082, "easy_axis": "c", "direction_is_clear_of_the_k_point_error": true, "anisotropy_field_T": 0.75, "magnetic_hardness_parameter": 0.43, "bound_on_the_energy_product_kJ_per_m3": 754, "spin_magnetisation_T": 2.01, "orbital_moments_μB": {"spins along c": {"Fe1": 0.068, "Fe2": 0.062, "Rh": 0.072}, "spins along a": {"Fe1": 0.062, "Fe2": 0.061, "Rh": 0.071}}}, "measured": ["Measured on Fe0.6Rh0.4 (alloy): saturation moment per atom 2.26 μB (0 K)."], "ground_state": {"method": "r²SCAN", "program": "dft", "energy_above_hull_meV_per_atom": 60, "magnetic_order": "ferromagnetic"}, "notes_on_the_results": {"notes": ["Spin–orbit coupling is added to the collinear state by second variation. In r²SCAN the spin moments within atomic spheres are Fe1 3.26, Fe2 3.14, Rh 1.11 μB. The magnetic atoms are taken to be those of Fe1 and Fe2.", "The easy axis is c. Spins at right angles to it, along a, cost 0.082 meV per magnetic atom more, so K = 0.60 MJ/m³, to within about 0.04 from the k-points and how they are summed.", "In meV per magnetic atom, the energy along a less that along c is made of +0.066 from spin–orbit coupling in second variation with smearing, +0.007 from removing the smearing and +0.009 from the dipolar fields between the atoms (without a sample's shape). Half the change in each element's spin–orbit energy is Fe +0.079, Rh −0.018. That splits what two elements cause together equally between them, and would add up to the first part if second order were exact.", "Orbital moments are means over a site's atoms, projected on orthogonalised (Löwdin) atomic orbitals, in second variation, and positive where parallel to the atom's spin.", "The dipolar part is summed over the spin density of the run without spin–orbit coupling. It leaves out each atom's field on itself, taking an atom to be all the points that lie nearest to it. With touching spheres as the atoms, it would be +0.008 meV per magnetic atom, in place of +0.009.", "In its projected form, r²SCAN sees the spin density only along the direction that is being tested, so a tilt of the spins away from that direction has no exchange field.", "The finest k-mesh has 18,225 points. The directions' energies are summed on it by tetrahedra, which have no smearing but converge more slowly with the k-mesh. The density, the spin and orbital moments and the elements' shares have a Gaussian smearing of 0.1 eV. The PAW data and the cutoff, of 561 eV, are the defaults of the DFT code.", "The remaining notes are on the crystal's structure and ground state.", "Another structure of this formula, one from Alexandria in space group I4/mmm, lies 47 meV per atom below the crystal.", "The ground state leaves out spin–orbit coupling, which is strong on Rh, and can change or remove the moments, and with them the order and any gap."]}, "run_times": {"this_property": ["r²SCAN single point (5 atoms, 675 k-points, spin-polarised): 27 s on 4 vCPUs (Intel Xeon).", "NumPy and SciPy, dipolar sum over the spin density: 4 s on 4 vCPUs (Intel Xeon).", "r²SCAN single point with force-theorem magnetic anisotropy, continued from the converged state, 2 runs (5 atoms, 675 k-points, spin-polarised): 3.9 min (5,400-point k-mesh for the non-self-consistent bands) and 8.2 min (18,225-point k-mesh for the non-self-consistent bands) on 4 vCPUs (Intel Xeon).", "Together these used 51 vCPU-minutes."]}}